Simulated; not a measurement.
{"what": "The least recoil energy that knocks F off a surface, as in sputtering and in the ion step of plasma atomic layer etching", "surface": "bare amorphous HfO₂, then modified (O replaced by 2 F: 1 in the cell, or 0.8 per nm²)", "kick": "It's given to the F atom, along the outward normal.", "series": "Other records change the material, its ending, the modifier, its coverage, the kicked atoms or the angle.", "method": "Born–Oppenheimer molecular dynamics in plane-wave PAW DFT, with r²SCAN in VASP, a cutoff of 400 eV and no dipole correction. It has Γ alone, Gaussian smearing of 0.08 eV, whose free energy it follows, and the PAW files F, H, Hf_pv and O.", "search": "The kicked atoms are given one common velocity, and the rest start still, at 0 K. Velocity Verlet moves them on VASP's forces, with no thermostat and a time step that keeps each move under about 0.1 Å. As bonds stretch, the electrons are solved again from spin-polarised starts, and a lower state is taken. A trial near the threshold then goes back to about where that state became the lower. The energy that it still gains is added to the outward motion of the kicked atoms and their ligands. A trial ends once the leading atom has turned back, or has come clear, with whatever it carries, by 2.5 Å more than the covalent radii's sum and at least 4 Å, or by 0.8 Å less once it's over the whole slab and pulled by under 0.2 eV/Å. One that does neither in 1.6 ps or 700 steps, or that nears the slab's next image, counts as not leaving. One that is clear counts as leaving if it has energy to spare. That is its kinetic energy along the normal, less the binding that remains and the numerical drift of the total energy, of which a hot molecule, or one with atoms that weren't kicked, is charged only its rise's share. The binding comes from the slab and the fragment calculated apart, each neutral and as it stands. Kicks are tried until one that takes it off and one that doesn't lie within 6%. That assumes that a stronger kick never does less, which can fail where the atom runs into others or can take them with it. Where that seemed likely, a weaker kick was tried too.", "limits": "This is one site and one direction, and counts only the first flight. What leaves is taken to be neutral, and the electrons stay in their lowest state that was found. Their total spin is free to change, which a real flight may be too quick for, and would then cost more. There are no vibrations, which would spread the threshold, and no spin–orbit coupling, which would lower it for a heavy open-shell atom. It isn't the ion energy at which sputtering begins, since an ion passes on only part of its energy, and that has to be turned outwards.", "check_against_measurements": "Three thresholds in r²SCAN were checked against electron-beam damage. A threshold's largest part is the energy to free an atom, which was checked by 24 elements' cohesive energies, without zero-point or spin–orbit terms. In r²SCAN those are a mean of 0.36 eV (6%) off, and the differences between elements 0.51 eV (25%), of which 94% have the right sign. The three thresholds meet the marks that were set beforehand, and those differences miss theirs, of 20%. Neither check has a surface of this sort, so it's unchecked.", "slab": "Hf₂₈F₂H₆O₅₈, over 119 Å². The slab was cut from a glass that the learned potential PET-MAD-S 1.6 quenched from the melt, and that r²SCAN+rVV10 relaxed to zero stress. Its lower part is held, and carries three split water molecules. That potential placed the water, and annealed the slab, and r²SCAN+rVV10 then chose among several forms. Of the surface before its modification: This is one patch of 1.2 nm² of one glass, whose sites differ from each other and from other patches'. The modified layer is the lowest, in r²SCAN+rVV10 in our DFT code, of those that learned potentials proposed after 5,332 trial structures. A plasma leaves a layer that is less ordered, and often thicker. Its lattice is r²SCAN+rVV10's, from our DFT code. Its free atoms were relaxed in r²SCAN in VASP, to a largest force of 0.03 eV/Å.", "threshold_in_r²SCAN": {"eV": 9.08, "between_eV": [8.973, 9.467], "found": "where the spare energy vanishes, by interpolation", "the_F_leaves_just_above_it_as": "F", "ratio_to_the_frozen_removal_energy": 1.22}, "doubts": ["Some of these results are doubtful; see the notes after them."], "the_kicked_atoms": {"about": "In r²SCAN, before the kick. Bonds are judged by distance, up to 1.25 times the covalent radii's sum, but none is counted between a compound's cations, and only one for an H on a non-metal. Bader's charges scatter by about 0.1 e between like atoms.", "kicked_mass_Da": 19.0, "depth_of_the_F_under_the_highest_atom_Å": 0.57, "bonds_to_the_rest_Å": {"F–Hf": [2.14, 2.18]}, "Bader_charges_e": {"the_kicked_F": -0.76, "mean_of_the_atoms_that_hold_it": {"Hf": 2.64}}, "the_slab's_gap_on_these_k_points_eV": 4.4}, "frozen_removal_energy": {"about": "The energy to take the kicked atoms far away with every atom frozen, theirs and the slab's, as single points on the r²SCAN structure. The slab and the free atoms are each neutral, and each the lowest that a few starting spins led to. The other methods start from r²SCAN's electronic states, and only rVV10 has long-range dispersion. Nothing relaxes, so it's more than a desorption energy.", "eV": {"r²SCAN": 7.47, "r²SCAN+rVV10": 7.53, "PBEsol": 7.71, "RPBE": 7.02, "HSE06": 7.26}, "the_methods": "agree that it costs energy", "spread_eV": 0.69, "spread_%_of_r²SCAN's": 9.2, "moments_in_r²SCAN_μB": {"free F": 1, "the slab that is left": 1.0}}, "trials_in_r²SCAN": [{"kick_eV": 8.973, "outcome": "F comes clear, but would fall back", "after_fs": 76, "steps_calculated": 53, "highest_rise_Å": 4.49, "kinetic_energy_along_the_normal_eV": 1.54, "binding_that_remains_eV": 1.54, "spare_eV": -0.14, "gained_by_changes_of_spin_state_eV": 0.01, "drift_of_the_total_energy_%_of_the_kick": 1.5}, {"kick_eV": 9.467, "outcome": "F leaves", "after_fs": 68, "steps_calculated": 51, "highest_rise_Å": 4.39, "kinetic_energy_along_the_normal_eV": 2.11, "binding_that_remains_eV": 1.51, "spare_eV": 0.48, "gained_by_changes_of_spin_state_eV": 0.01, "drift_of_the_total_energy_%_of_the_kick": 1.2}, {"kick_eV": 10.75, "outcome": "F leaves", "after_fs": 56, "steps_calculated": 49, "highest_rise_Å": 4.29, "kinetic_energy_along_the_normal_eV": 3.53, "binding_that_remains_eV": 1.5, "spare_eV": 1.92, "gained_by_changes_of_spin_state_eV": 0.02, "drift_of_the_total_energy_%_of_the_kick": 1.0}], "the_slowest_flight_that_left": {"about": "In r²SCAN, after the kick of 9.467 eV. The rise, the kinetic energy and the pull are along the normal, for the centre of mass of the kicked atoms with any ligands that hung on them, less any that have broken away. Their moment is that within the PAW spheres, which hold only part of it.", "columns": ["fs", "rise_Å", "kinetic_energy_eV", "the_cell's_potential_energy_eV", "pull_back_eV_per_Å", "moment_μB"], "rows": [[5.58, 0.54, 8.62, 0.86, 2.57, 0.0], [11.57, 1.07, 7.09, 2.29, 2.93, 0.0], [17.05, 1.52, 5.83, 3.38, 2.63, 0.0], [24.31, 2.04, 4.57, 4.47, 2.12, 0.0], [32.37, 2.56, 3.61, 5.31, 1.61, 0.0], [41.22, 3.07, 2.93, 5.88, 1.13, 0.0], [50.77, 3.57, 2.5, 6.22, 0.73, 0.28], [60.87, 4.06, 2.23, 6.52, 0.52, 0.3]], "hardest_pull_eV_per_Å": 3.01, "at_a_rise_of_Å": 0.98, "as_F_comes_clear": {"angle_from_the_normal_deg": 25, "kinetic_energy_of_its_sideways_motion_eV": 0.45, "kinetic_energy_of_the_slab_eV": 0.39, "largest_move_of_an_atom_of_the_slab_Å": 0.41}}, "least_energy_of_a_particle_that_could_give_the_kick": {"about": "By the kinematics of one elastic head-on collision, from the r²SCAN threshold. They hold only for one direct hit from behind the atom, as by an electron that has crossed a thin foil, and aren't thresholds for a plasma's ions.", "an_ion_eV": {"He": 15.8, "Ne": 9.09, "Ar": 10.4, "Kr": 15.1, "Xe": 20.6}, "an_electron_keV": 73.4}, "tests_of_the_method": {"The frozen removal energy in r²SCAN on a shifted 2×2 mesh": {"eV": 7.47, "difference_eV": 0.01, "difference_%": 0.1}, "The frozen removal energy in r²SCAN with harder or semicore PAW files at 600 eV": {"eV": 7.42, "difference_eV": -0.05, "difference_%": -0.7}}, "structure": {"about": "In Å, with atoms counted from 0.", "cell": [[11.045, 0.0, 0.0], [-0.301, 10.819, 0.0], [0.0, 0.0, 25.2]], "symbols": ["O", "O", "O", "Hf", "Hf", "O", "O", "O", "Hf", "O", "Hf", "Hf", "O", "O", "O", "O", "O", "Hf", "O", "Hf", "Hf", "O", "O", "O", "O", "O", "O", "Hf", "O", "O", "Hf", "O", "Hf", "Hf", "O", "Hf", "O", "O", "O", "Hf", "O", "H", "H", "O", "H", "H", "O", "H", "H", "O", "Hf", "O", "O", "O", "O", "O", "Hf", "Hf", "O", "O", "Hf", "O", "O", "Hf", "O", "O", "O", "O", "Hf", "O", "Hf", "O", "Hf", "O", "O", "O", "O", "Hf", "Hf", "O", "Hf", "Hf", "O", "O", "O", "O", "Hf", "O", "O", "O", "Hf", "O", "F", "F"], "positions": [[4.261, 1.958, 4.916], [9.528, 8.735, 4.066], [10.165, 4.413, 4.75], [1.026, 4.792, 4.981], [-0.088, 9.996, 4.558], [4.146, 7.474, 2.655], [6.901, 8.256, 4.61], [1.971, 3.436, 3.627], [3.057, 7.979, 4.209], [5.046, 4.194, 6.951], [2.333, 1.742, 4.914], [5.618, 2.347, 6.356], [9.872, 0.572, 5.287], [7.57, 2.533, 5.751], [1.544, 9.102, 3.87], [0.983, 5.385, 6.872], [2.018, 6.307, 4.3], [8.725, 8.243, 5.782], [9.403, 6.454, 6.39], [8.717, 4.309, 6.109], [5.617, 9.168, 6.042], [10.53, 9.066, 6.431], [4.279, 2.08, 8.061], [5.564, 0.263, 6.567], [1.72, 0.124, 5.932], [3.958, 7.954, 6.117], [6.887, 7.56, 6.973], [8.797, 1.012, 6.78], [7.66, 9.826, 6.836], [9.74, 2.813, 7.216], [-0.152, 6.857, 7.828], [7.726, 4.499, 7.956], [0.732, 10.249, 7.7], [0.517, 3.438, 7.92], [1.548, 3.061, 6.13], [6.206, 5.764, 7.69], [1.466, 8.172, 7.661], [6.846, 1.814, 8.203], [5.192, 9.052, 8.168], [3.387, 7.977, 8.179], [6.962, 5.309, 5.578], [6.879, 6.044, 4.958], [6.892, 8.544, 3.691], [1.034, 0.885, 3.479], [0.503, 1.544, 3.021], [2.618, 3.776, 3.006], [4.565, 9.685, 4.312], [4.377, 10.627, 4.22], [3.936, 6.808, 2.0], [4.176, 6.141, 8.31], [4.02, 3.956, 8.749], [9.419, 8.09, 8.834], [9.934, 0.194, 8.286], [10.332, 5.052, 8.616], [5.774, 4.427, 9.621], [2.798, 10.189, 8.557], [5.146, 0.289, 8.637], [7.392, 8.712, 8.741], [0.976, 1.489, 8.365], [3.836, 2.831, 10.58], [7.474, 3.132, 9.612], [-0.055, 3.127, 10.183], [0.47, 6.848, 9.941], [5.079, 4.268, 11.736], [6.789, 6.885, 9.403], [0.47, 9.939, 9.714], [4.462, 0.189, 10.523], [6.684, 10.437, 9.565], [10.747, 1.05, 10.013], [8.407, 4.717, 10.685], [10.398, 5.157, 10.602], [8.744, 1.657, 10.392], [2.272, 10.096, 10.747], [2.051, 4.053, 9.128], [6.317, 2.557, 11.191], [7.924, 8.66, 10.939], [3.063, 8.131, 10.246], [10.289, 8.552, 10.793], [7.591, 6.542, 11.191], [4.512, 2.951, 13.097], [7.672, 10.757, 11.248], [5.001, 1.271, 12.15], [1.556, 1.244, 11.092], [9.693, 10.443, 11.4], [6.625, 0.249, 12.611], [0.964, 4.939, 11.804], [1.941, 3.278, 10.995], [9.585, 6.788, 11.653], [3.426, 5.239, 11.153], [1.042, 8.654, 11.789], [2.106, 6.791, 11.463], [6.256, 5.769, 12.322], [2.764, 7.024, 13.227], [3.379, -0.034, 12.654]], "held_atoms": [0, 1, 2, 3, 4, 5, 6, 7, 8, 9, 10, 11, 12, 13, 14, 15, 16, 17, 18, 19, 20, 21, 22, 23, 24, 25, 26, 27, 28, 29, 30, 31, 32, 33, 34, 35, 36, 37, 38, 39, 40, 41, 42, 43, 44, 45, 46, 47, 48], "kicked_atoms": [93], "direction_of_the_kick": [0, 0, 1], "moves_of_over_0.2_Å_by_the_end_of_the_trial_at_9.467_eV": {"O 66": [-0.08, -0.17, 0.37], "F 93": [0.84, 0.64, 4.39]}}, "notes_on_the_results": {"doubts": ["At 8.973 eV much binding remained where the trajectory stopped, 1.54 eV (17% of the kick). That usually means that the fragment still shares charge with the slab, which r²SCAN exaggerates. Any further loss to the slab is neglected.", "At 9.467 eV much binding remained where the trajectory stopped, 1.51 eV (16% of the kick). That usually means that the fragment still shares charge with the slab, which r²SCAN exaggerates. Any further loss to the slab is neglected."]}, "run_times": ["r²SCAN relaxation in VASP (94 atoms): 782 s on 16 vCPUs (Intel Xeon).", "single point in VASP (r²SCAN), 9 runs (93 to 94 atoms): 127 to 946 s each on 16 vCPUs (AMD EPYC, Intel Xeon).", "single points of a free atom or molecule in VASP, in several spin states (r²SCAN), 2 runs (1 atoms): 45 to 84 s each on 16 vCPUs (AMD EPYC).", "a leg of a r²SCAN trajectory in VASP, 9 runs (94 atoms): 2,932 to 5,371 s each on 16 vCPUs (AMD EPYC, Intel Xeon).", "single points in VASP (r²SCAN, r²SCAN+rVV10, PBEsol, RPBE), 2 runs (93 to 94 atoms): 550 to 938 s each on 16 vCPUs (AMD EPYC, Intel Xeon).", "single points of a free atom or molecule in VASP, in several spin states (r²SCAN, r²SCAN+rVV10, PBEsol, RPBE) (1 atoms): 59 s on 16 vCPUs (AMD EPYC).", "r²SCAN single point in VASP, with Bader's charges by critic2 (94 atoms): 159 s on 16 vCPUs (Intel Xeon).", "single points in VASP (r²SCAN, HSE06), 2 runs (93 to 94 atoms): 714 to 1,681 s each on 16 vCPUs (AMD EPYC).", "single points of a free atom or molecule in VASP, in several spin states (r²SCAN, HSE06) (1 atoms): 47 s on 16 vCPUs (AMD EPYC)."]}